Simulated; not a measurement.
{"formula": "C8H9NO3", "space_group": "P-1", "property": "relaxed structure and formation energy", "method": {"name": "r²SCAN+rVV10", "program": "dft", "known_error": "On molecular and organic crystals with hydrogen in our tests, none with a Hubbard U, it put 14 formation energies 0.1 eV per atom below their measured enthalpies, and made volumes 5% too small, on average. Its competing phases and elements may have used any of our builds. Put on one zero, their energies agreed within 0.13 meV per atom in nine of ten, but about one magnetic run in fifty ended in another state."}, "notes": ["DFT took every step of the relaxation. No distortion of lower symmetry was looked for, except any that an order of spins or orbitals brings, so the crystal may be unstable against one.", "The hull is built from a list of measured and predicted phases of these elements, in the same method. Most of those were relaxed by a learned potential and then loosely by DFT, which in a few left the potential's cell as it was.", "The formation energy leaves out zero-point energy, which matters with so much hydrogen, and in our tests those of compounds rich in N–H bonds lay 0.06 to 0.19 eV per atom below their measured enthalpies.", "The cohesive energy is relative to free atoms, and not to free molecules.", "An organic compound can lie far above the hull and still keep, since its bonds change only over high barriers.", "The groups are judged by their atoms' distances, and leave out bonds to metals.", "A label such as C1 counts that element's sites, in the structure's order.", "The formation energy is relative to graphite, H₂ molecules, O₂ molecules and N₂ molecules.", "Our list of phases has no other structure of this formula, so none was compared.", "In a crystal of molecules, the gap in r²SCAN+rVV10 was typically 35 to 45% narrower than by G₀W₀ in our tests."], "structure": {"cell": {"a": 6.997, "b": 7.274, "c": 7.712, "alpha": 98.72, "beta": 97.81, "gamma": 109.29}, "sites": [["C", "2i", 0.0125, 0.2206, 0.2695], ["C", "2i", 0.0377, 0.7174, 0.8813], ["C", "2i", 0.0809, 0.2836, 0.9842], ["C", "2i", 0.0894, 0.7813, 0.575], ["C", "2i", 0.246, 0.222, 1.0052], ["C", "2i", 0.2912, 0.1449, 0.1611], ["C", "2i", 0.4128, 0.3367, 0.7612], ["C", "2i", 0.437, 0.6953, 0.3507], ["H", "2i", 0.0171, 0.3266, 0.5418], ["H", "2i", 0.042, 0.3328, 0.8634], ["H", "2i", 0.1343, 0.9276, 0.5396], ["H", "2i", 0.1685, 0.669, 0.8946], ["H", "2i", 0.2261, 0.7435, 0.6073], ["H", "2i", 0.3831, 0.5697, 0.415], ["H", "2i", 0.3075, 0.7174, 0.2725], ["H", "2i", 0.4582, 0.1277, 0.8964], ["H", "2i", 0.4849, 0.1706, 0.5441], ["O", "2i", 0.1725, 0.1534, 0.2883], ["O", "2i", 0.3277, 0.4574, 0.7416], ["O", "2i", 0.4221, 0.0703, 0.1886], ["N", "2i", 0.3757, 0.2188, 0.8843]], "relaxed_in": "r²SCAN+rVV10", "before_relaxation": {"source": "a measured one from the Crystallography Open Database", "space_group": "P-1", "cell": {"a": 6.92, "b": 7.533, "c": 7.955, "alpha": 96.28, "beta": 97.67, "gamma": 109.02}, "sites": [["C", "2i", 0.0113, 0.217, 0.2613], ["C", "2i", 0.041, 0.7218, 0.8837], ["C", "2i", 0.0764, 0.2799, 0.9815], ["C", "2i", 0.0858, 0.7854, 0.5834], ["C", "2i", 0.2409, 0.2187, 0.9999], ["C", "2i", 0.291, 0.1425, 0.1533], ["C", "2i", 0.4126, 0.3367, 0.7626], ["C", "2i", 0.4362, 0.6915, 0.3474], ["H", "2i", 0.0148, 0.2913, 0.5128], ["H", "2i", 0.0392, 0.3233, 0.8784], ["H", "2i", 0.1377, 0.9127, 0.5625], ["H", "2i", 0.1565, 0.6794, 0.897], ["H", "2i", 0.1969, 0.7377, 0.601], ["H", "2i", 0.3188, 0.578, 0.33], ["H", "2i", 0.393, 0.7929, 0.3165], ["H", "2i", 0.4371, 0.1319, 0.8892], ["H", "2i", 0.4992, 0.2785, 0.535], ["O", "2i", 0.1747, 0.1492, 0.279], ["O", "2i", 0.3337, 0.4587, 0.7484], ["O", "2i", 0.4244, 0.0716, 0.1783], ["N", "2i", 0.3707, 0.2158, 0.8794]]}}, "values": {"formation_energy_eV_per_atom": -0.343, "energy_above_hull_meV_per_atom": 186, "cohesive_energy_eV_per_atom": 4.92, "band_gap_eV": 2.71, "gap_is_direct": true, "least_direct_gap_eV": 2.71, "density_g_per_cm3": 1.55, "volume_Å3_per_atom": 8.54, "magnetic_order": "none", "covalent_groups_of_non_metals_per_formula_unit": {"C8H9NO3": 1}, "dimensions_of_bonding": 0, "is_polar": false, "nearest_neighbours_Å": {"H–N": 1.02, "C–H": 1.08, "C–O": 1.22, "C–C": 1.35}, "neighbours": {"C1": "2 C at 1.35 and 1.48 Å and 1 O at 1.36 Å", "C2 and C3": "1 H at 1.08 Å and 2 C at 1.35 to 1.41 Å (C–C–C 120°)", "C4 and C8": "3 H at 1.09 Å and 1 C at 1.48 to 1.50 Å", "C5": "2 C at 1.37 and 1.44 Å and 1 N at 1.39 Å", "C6": "2 O at 1.22 and 1.38 Å and 1 C at 1.44 Å", "C7": "1 O at 1.23 Å, 1 N at 1.37 Å and 1 C at 1.50 Å", "H1, H2, H3, H4, H5, H6, H7 and H9": "1 C at 1.08 to 1.09 Å", "H8": "1 N at 1.02 Å, facing 1 O at 1.97 Å (N–H···O 156°)", "O1": "2 C at 1.36 and 1.38 Å (124° apart)", "O2 and O3": "1 C at 1.22 to 1.23 Å", "N": "1 H at 1.02 Å and 2 C at 1.37 and 1.39 Å (C–N–C 126°)"}, "lowest_mixture_of_other_formulas": [{"formula": "C", "share_of_atoms": 0.381}, {"formula": "NH3·H2O", "space_group": "Pbca", "share_of_atoms": 0.333, "formation_energy_eV_per_atom": -0.675}, {"formula": "H2O", "space_group": "R-3", "share_of_atoms": 0.286, "formation_energy_eV_per_atom": -1.067, "structure_is_from": "the Materials Project"}], "energy_above_that_mixture_meV_per_atom": 186}, "measured": ["Measured at 150 K: a = 6.920 Å, b = 7.533 Å, c = 7.955 Å, α = 96.28°, β = 97.67° and γ = 109.02° (Nikahd et al., The Journal of organic chemistry, 2020; COD 4037918). The relaxed volume is 6.4% smaller. In the measured cell, the relaxed fractional coordinates put every atom but H within 0.09 Å of its measured place, and every H within 0.80 Å. A measured place of H is often rough, above all where it was found with X-rays, which hardly see H and put it too near the atom that it is bonded to.", "Measured: volume 9.13 Å³/atom (150 K, diffraction)."], "notes_on_the_results": {"notes": ["Its volume ends 6% smaller than in the measured structure from which it began. The calculation leaves out thermal and zero-point expansion.", "The strongest bonds, judged by their lengths, form separate C₈H₉O₃N groups, and the shortest contact between those is H–O at 1.97 Å. Between atoms other than H it is O–N at 2.93 Å.", "Started from a learned potential's guess instead, DFT ends with 8 of the 42 atoms over 0.15 Å from the places that are given, by up to 1.39 Å for H, in a cell that is strained by up to 4%. That is 11 meV higher for all 42 atoms together.", "No moments survive from a start with parallel spins.", "The band gap is direct, at Γ. The valence bands are as high at the zone-boundary point k = (0, 0.5, 0), to within 0.01 eV. Here k is in the reciprocal axes of the conventional cell."]}, "run_times": {"relaxation_and_ground_state": ["The learned potential PET-MAD, first guess at the structure, which DFT may not use (42 atoms): 27 s on 4 vCPUs (AMD EPYC).", "r²SCAN+rVV10 single point, 2 runs (42 atoms, spin-polarised): 17 s (30 k-points) and 21 s (36 k-points) on 16 vCPUs (Intel Xeon).", "r²SCAN+rVV10 relaxation, 7 runs (42 atoms): from 7 s (36 k-points, 2 steps) to 37 s (36 k-points, 11 steps) on 16 vCPUs, summing to 2.9 min.", "r²SCAN+rVV10 single point with band energies, 2 runs (42 atoms, 36 k-points): 10 s (bands at 31 k-points) and 15 s (bands at 139 k-points) on 16 vCPUs (Intel Xeon).", "Together these used 64 vCPU-minutes."]}}